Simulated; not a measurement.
{"formula": "Ca2Ag3Al", "space_group": "P6_3/mmc", "property": "optical response and colour of a metal", "method": {"name": "r²SCAN", "program": "dft", "known_error": "In our tests on 21 metals, its reflectance near 633 nm missed the measured one by 4 percentage points in the median, but by 19 to 28 in copper, TiN and AuAl₂, and in an earlier test by 38 in VN."}, "notes": ["The spectrum is that of independent particles, without local fields or spin–orbit coupling. The free electrons' damping isn't calculated, but taken as 0.1 eV. The transitions between bands are smeared by 0.1 eV, and their lifetimes, which would smooth peaks and dips, are left out.", "A reflectance is a flat surface's at normal incidence, and the colour is that of its mirror reflection in daylight. They and ε are means over polarisations. The film is free-standing and has that mean ε, and the sunlight is AM1.5G. The sphere is far smaller than the wavelength, and a value for a range is a mean over photon energy. The dip is the lowest clear local minimum from 390 to 750 nm, and its place is only rough.", "r²SCAN puts the filled d bands of Ag too high, so any transitions from them begin too low, in a true metal by some tenths of an eV.", "The lowest plasmon is taken as the first energy at which ε₁ rises through zero with an ε₂ under 2, or under 5 if that zero is sharp. The strongest peak of energy loss can lie far higher. Over 8 eV ε₁ often grazes zero, so the plasmon can be many eV wide, and another zero could have counted. Its energy hasn't been tested against measurement."], "values": {"unscreened_plasma_energy_of_free_electrons_eV": 3.65, "least_unscreened_plasma_energy_over_polarisations_eV": 3.21, "polarisation_of_plasmon_and_onset": "along c", "lowest_plasmon_eV": 10.06, "interband_onset_eV": null, "reflectance_percent": {"450 nm": 63, "550 nm": 70, "633 nm": 71, "650 nm": 68}, "permittivity_at_633_nm": {"ε1": -13, "ε2": 16}, "dip_in_reflectance": {"wavelength_nm": 690, "reflectance_percent": 64}, "interband_ε2": {"0.5 eV": 113, "0.75 eV": 76, "1 eV": 41, "1.25 eV": 24, "1.5 eV": 15, "2 eV": 14, "3 eV": 4.5, "5 eV": 4.8}, "plasmonic_quality_−ε1/ε2_at_633_nm": 0.84, "colour_CIELAB": {"L*": 87, "a*": -1, "b*": 5, "C*": 5}, "sunlight_absorbed_by_an_opaque_piece_percent": 28, "daylight_through_a_10_nm_film_percent": 35, "width_of_hyperbolic_range_eV": 0.0, "absorption_of_a_small_sphere_in_water_um2_per_um3": {"400 to 700 nm": 28, "700 to 1350 nm": 4.5}, "mean_interband_ε2_from_800_to_2500_nm": 50}, "structure": {"cell": {"a": 5.776, "c": 8.924}, "sites": [["Ca", "4f", "1/3", "2/3", 0.0564], ["Ag", "6h", 0.8327, 0.6654, 0.25], ["Al", "2a", 0, 0, 0]], "relaxed_in": "r²SCAN", "starting_structure": "a calculated one from the Alexandria database"}, "ground_state": {"method": "r²SCAN", "program": "dft", "energy_above_hull_meV_per_atom": 0, "magnetic_order": "none"}, "notes_on_the_results": {"notes": ["The free electrons' plasma energy is 3.65 eV (3.2 across c and 4.4 along c). The plasmon is given for light polarised along c, where the crystal conducts best. That polarisation's ε₁ first rises through zero at 4.20 eV, but with an ε₂ of 2.1 that is too damped to count as a plasmon. With such a loss a zero counts only if its width is under a fifth of its energy, and this one's width is 1.87 eV. The lowest zero that is sharp, or has little loss, is the plasmon at 10.06 eV.", "Up to 8 eV, the mean ε₂ of the transitions between bands has a local peak of 5.3 at 5.7 eV. For light polarised along c, the ε₂ of the transitions between bands is already over 1 at 0.3 eV, the lowest energy that is looked at, so no onset is given. A clear window, in which it stays under 1 just above the plasmon, is looked for only where the plasmon lies under 5 eV.", "At 633 nm, depending on the polarisation, it reflects 69% across c and 74% along c, a contrast of 5 points.", "Between 0.5 and 5 eV, a small sphere of it in water absorbs with its most prominent peak at 3.43 eV, where its cross-section for each volume is 128 μm² per μm³ and ε is −3.5 + 2.1i for the polarisation that absorbs most. The sphere's plasmon needs ε₁ near −3.5 and a small ε₂.", "From 5.09 eV to 5.74 eV, ε₁ is negative for one polarisation and positive for another, and that is the widest of several such stretches. But to count as hyperbolic it has to be larger in size than ε₂ in both, and no such range is 0.05 eV wide. Within that stretch it comes nearest at 5.50 eV, where ε is −0.54 + 4.8i across c and 0.60 + 5.2i along c."]}, "run_times": {"this_property": ["r²SCAN single point with independent-particle optics (12 atoms, 320 k-points, 175 bands, k·p interpolation between the k-points): 96 s on 4 vCPUs (AMD EPYC)."]}}